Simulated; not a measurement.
{"formula": "IrSbP", "space_group": "P2_1/c", "property": "point defect", "of": {"defect": "interstitial H"}, "method": {"name": "HSE06 supercell at one k-point, with the atoms held where r²SCAN left them after a search in PBEsol, and corrected for its size", "program": "VASP 6.6.1, with our DFT code for the band gap and the permittivities, and pydefect 0.10.1 for the correction", "known_error": "Hydrogen's levels were 0.09 eV from measured ones on average in eight semiconductors."}, "notes": ["Charges from +1 to −1 were calculated, in a supercell of 72 atoms whose images lie 11.7 Å apart. There, at one mean-value k-point, away from Γ, VASP relaxed 14 defect structures with PBEsol, and then, with r²SCAN, the best at each charge that the defect held. A relaxation stops, often at its first step in the second functional, once it is predicted to gain under 4 meV more in the first or 8 meV in the second, and that gain is counted. One that runs out of steps may have up to 50 meV left. The size correction (after Kumagai and Oba) uses a static permittivity of 24 to 25 by axis.", "Only its likeliest places were calculated, so a lower one may have been missed. Only the nearest neighbours are listed, so longer bonds may be left out."], "caution": "The crystal's structure or ground state is in some doubt; see the notes after the results.", "values": {"host_band_gap_eV": 1.46, "stable_charges": [1, -1], "further_charges_may_be_stable": true, "transition_levels": [{"charges": "+1/-1", "above_valence_band_eV": 1.04, "below_conduction_band_eV": 0.42}]}, "structure": {"cell": {"a": 6.246, "b": 6.19, "c": 6.265, "beta": 112.44}, "sites": [["Ir", "4e", 0.2058, 0.0168, 0.2018], ["Sb", "4e", 0.3434, 0.623, 0.1372], ["P", "4e", 0.1487, 0.136, 0.8254]], "relaxed_in": "r²SCAN", "starting_structure": "a calculated one from the Alexandria database"}, "ground_state": {"method": "r²SCAN", "program": "our DFT code", "energy_above_hull_meV_per_atom": 0, "magnetic_order": "none"}, "notes_on_the_results": {"notes": ["VASP then ran HSE06 on three of the defect's structures and on the perfect cell, with the atoms held. Those are the states that were stable in r²SCAN or might become so, and the hybrid hasn't tested any other charge. The valence-band top is the perfect cell's highest level, moved by r²SCAN's step from its k-point to the true top, and the gap of 1.5 eV is HSE06's by our DFT code. These values leave out spin–orbit coupling, which narrows the ground state's gap by 0.05 eV.", "As the Fermi level rises through the gap, the defect's charge goes from +1 to −1. (+1/−1) lies 1.04 eV above the valence-band top and 0.42 eV below the conduction-band bottom. It takes more than one electron at once, but there the charge 0 lies 0.02 eV higher, so near that a negative U isn't shown.", "Counting from the valence-band top, the study from r²SCAN's energies, in the same gap, has (+1/−1) at 1.08 eV.", "At a charge of +1, it has 1 Ir at 1.61 Å. At a charge of −1, it has 1 P at 1.45 Å.", "The remaining notes are on the crystal's structure and ground state.", "Without spin–orbit coupling, a narrow gap in r²SCAN of a compound of Sb, Te, Hg or Tl can be too wide as well as too narrow."]}, "run_times": {"this_property": ["Our DFT code, r²SCAN single point (12 atoms, 48 k-points): 11 s on 4 vCPUs (Intel Xeon).", "Our DFT code, HSE06 single point with band energies (12 atoms, 72 k-points, bands at 7 k-points): 3.3 min on 16 vCPUs (AMD EPYC).", "Our DFT code, r²SCAN single point with band energies (12 atoms, 96 k-points, bands at 4 k-points): 18 s on 4 vCPUs (AMD EPYC).", "Our DFT code, r²SCAN DFPT Γ-point phonons, permittivity and Born charges with their ground state (12 atoms, 5×5×5 k-mesh, further k-points of its own for the field's response): 1.9 min on 16 vCPUs (AMD EPYC).", "pydefect, finite-size charge corrections, 16 runs: 2 to 3 s each on 4 vCPUs (AMD EPYC), summing to 41 s.", "Its runs, timed or not, include those on the perfect crystal, and the semilocal search for the defect's structures."]}}